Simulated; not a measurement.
{"formula": "ZnTe", "space_group": "F-43m", "property": "the elastic constants, and the bulk, shear and Young's moduli, in a hybrid", "method": {"name": "small strains in a hybrid, starting from the crystal as relaxed in HSEsol", "program": "dft", "run_in": "HSEsol", "as_run": ["The DFT code strained the relaxed crystal in HSEsol. Its stresses are corrected for a coarse k-mesh by runs of r²SCAN."], "in_general": "The crystal is strained slightly along each independent direction, in the hybrid that relaxed it and its own magnetic order. Each cell's atoms are relaxed on a coarse k-mesh, and r²SCAN's change of stress on a fine one corrects for that, except in a magnetic or correlated insulator, or where a strain nearly closes r²SCAN's gap. The moduli are Hill's means at 0 K. The DFT code relaxes the crystal and each strained cell's atoms, and gives the stresses. Our own scripts combine them and fit the constants."}, "notes": ["The DFT code strained the relaxed crystal in HSEsol. Its stresses are corrected for a coarse k-mesh by runs of r²SCAN."], "values": {"bulk_modulus_in_GPa": 52, "shear_modulus_in_GPa": 26, "Young's_modulus_in_GPa": 66}, "structure": {"cell": {"a": 6.074}, "sites": [["Zn", "4a", 0, 0, 0], ["Te", "4c", 0.25, 0.25, 0.25]], "relaxed_in": "HSEsol", "starting_structure": "a measured one from the Crystallography Open Database"}, "notes_on_the_results": {"notes": ["Elastic constants in GPa (atoms relaxed under strains of about 1%): C₁₁ = 74.5, C₁₂ = 40.9, C₄₄ = 34.2.", "A polycrystal, by Hill's mean: bulk modulus 52.1 GPa, shear modulus 25.7 GPa, Young's modulus 66.2 GPa, Poisson's ratio 0.29.", "Held at the hybrid's lattice and not its own, and with its atoms relaxed, r²SCAN gives a bulk modulus of 54.4 GPa and a shear modulus of 25.5 GPa."]}, "run_times": {"this_calculation": ["r²SCAN relaxation in a fixed cell for the elastic constants, 3 runs (2 atoms, 7×7×7 k-mesh): from 2 s (1 step) to 8 s (3 steps) on 4 vCPUs (AMD EPYC), summing to 18 s.", "HSEsol relaxation in a fixed cell for the elastic constants, 2 runs (2 atoms, 5×5×5 k-mesh, 2 steps): 11 s each on 16 vCPUs (AMD EPYC).", "r²SCAN single point for the elastic constants, 4 runs (2 atoms): from 2 s (5×5×5 k-mesh) to 3 s (7×7×7 k-mesh) on 4 vCPUs (AMD EPYC), summing to 10 s.", "Together these used 7.7 vCPU-minutes."]}}